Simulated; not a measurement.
{"formula": "Ba2SrSn2O7", "space_group": "I4/mmm", "property": "spin–orbit splittings at the band edges", "method": {"name": "r²SCAN with spin–orbit coupling", "program": "dft", "known_error": "In our tests on 11 semiconductors with no atom heavier than tellurium, r²SCAN's split-off energies were typically 5% under the measured ones (in Carrier and Wei, arXiv:cond-mat/0403409), while its gaps are usually too narrow, and its spin splittings have had only one test against measurement (Sakano et al., arXiv:1205.3005)."}, "notes": ["The bands, and so the gap, were made self-consistent with spin–orbit coupling, with no atom moved.", "The crystal has an inversion, which with time reversal keeps every level twofold, so no band's spins are split.", "Coordinates of k are in the reciprocal axes of the conventional cell.", "The remaining notes are on the crystal's structure and ground state.", "The gap in r²SCAN is typically 20 to 30% too narrow, by our tests."], "values": {"r²SCAN_gap_without_the_coupling_eV": 2.87, "r²SCAN_gap_with_the_coupling_eV": 2.87, "valence_top_at": "near k = (0.46, 0.46, 0)", "conduction_bottom_at": "Γ", "valence_spin_splitting_meV": 0, "valence_spin_splitting_coefficient_α_eV_Å": 0, "conduction_spin_splitting_meV": 0, "conduction_spin_splitting_coefficient_α_eV_Å": 0}, "structure": {"cell": {"a": 4.114, "c": 21.417}, "sites": [["Ba", "4e", 0, 0, 0.1844], ["Sr", "2a", 0, 0, 0], ["Sn", "4e", 0, 0, 0.4052], ["O", "2b", 0, 0, 0.5], ["O", "4e", 0, 0, 0.3087], ["O", "8g", 0, 0.5, 0.0921]], "relaxed_in": "r²SCAN", "starting_structure": "a calculated one, made by putting other elements into a structure from the Materials Project or the Crystallography Open Database and relaxing it with the learned potential PET-OMat"}, "ground_state": {"method": "r²SCAN", "program": "dft", "energy_above_hull_meV_per_atom": 15, "magnetic_order": "none"}, "notes_on_the_results": {"notes": ["Without the coupling, neither edge is a threefold level that lies clear of the other bands, so no split-off energy is given."]}, "run_times": {"this_property": ["r²SCAN+SOC single point with band energies (12 atoms, 64 k-points, with a search for the band edges over many further k-points): 18 s on 16 vCPUs (AMD EPYC)."]}}